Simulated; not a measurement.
{"material": "an amorphous solid of 57.7% PbO, 19.4% Bi₂O₃, 22.9% SiO₂ by moles", "nominal_atomic_percent": {"Bi": 13.8, "O": 57.52, "Pb": 20.54, "Si": 8.14}, "how_its_cells_were_made": "The learned potential PET-MAD-S 1.6 cooled 6 melts of about 101 atoms (starting temperature 3900 to 4400 K) at 86 to 97 K/ps, with its pressure corrected to DFT's, to 45% of their starting temperature, and then to 300 K in a few ps. VASP, in r²SCAN+rVV10 without spin, then relaxed each glass's atoms and volume at 0 K. Springs kept the hot anions from pairing. So fast a quench leaves more disorder than a real glass has, and the composition may really crystallise or unmix.", "cell": "Number 2 of 6. One cell's values scatter about the glass's.", "atoms_in_the_cell": {"Bi": 14, "O": 57, "Pb": 20, "Si": 8}, "structure": {"method": "A learned potential's quench, last relaxed in r²SCAN+rVV10 by our DFT code.", "cubic_cell_side_angstrom": 12.475, "positions_angstrom": {"Bi": [[10.71, 5.26, 2.68], [12.13, 8.47, 2.58], [4.49, 7.48, 2.95], [5.14, 2.65, 0.55], [11.72, 1.76, 11.61], [7.94, 7.02, 8.41], [6.03, 12.08, 2.49], [11.65, 1.9, 2.73], [11.21, 8.87, 6.22], [9.21, 12.25, 4.63], [4.25, 6.06, 9.48], [8.38, 8.93, 3.81], [6.65, 8.72, 0.29], [2.89, 8.52, 11.83]], "O": [[2.21, 3.34, 4.88], [6.06, 7.79, 4.24], [0.36, 8.44, 7.74], [5.62, 1.24, 11.51], [11.12, 6.78, 5.96], [7.13, 3.57, 11.74], [9.01, 5.6, 7.19], [0.44, 2.8, 0.52], [7.68, 4.79, 9.32], [10.55, 9.03, 4.02], [2.27, 10.39, 5.46], [8.67, 6.76, 4.83], [1.94, 4.97, 0.51], [4.49, 11.5, 3.79], [3.21, 7.68, 7.71], [6.51, 9.5, 8.27], [2.39, 0.71, 6.08], [0.06, 5.81, 8.61], [4.46, 0.72, 1.44], [10.04, 3.5, 1.85], [11.58, 10.16, 1.49], [3.18, 8.09, 4.48], [10.07, 4.52, 5.05], [7.07, 9.14, 10.77], [4.46, 9.35, 10.05], [5.15, 4.13, 10.05], [11.88, 5.84, 0.96], [1.33, 7.54, 0.53], [7.16, 2.33, 9.45], [7.36, 0.87, 4.59], [4.55, 5.54, 3.53], [3.82, 6.73, 11.41], [7.02, 1.73, 1.42], [7.27, 2.98, 6.31], [9.6, 1.15, 3.04], [5.07, 1.62, 5.61], [11.68, 1.65, 5.0], [12.32, 4.21, 3.5], [0.78, 0.66, 10.88], [0.49, 3.43, 9.99], [8.7, 11.06, 2.99], [1.56, 8.58, 10.25], [6.33, 6.77, 7.04], [6.06, 11.49, 10.05], [6.94, 0.44, 7.16], [0.54, 5.91, 11.05], [8.12, 10.26, 5.5], [2.94, 2.64, 11.98], [11.51, 0.4, 0.77], [1.48, 9.59, 2.95], [5.79, 10.64, 0.72], [0.88, 0.17, 3.2], [2.47, 4.95, 9.3], [2.61, 3.12, 2.07], [0.63, 8.32, 4.97], [9.36, 8.48, 7.6], [8.48, 9.0, 1.11]], "Pb": [[2.2, 4.96, 3.42], [0.88, 11.56, 1.2], [8.8, 3.32, 7.87], [1.38, 6.63, 6.74], [9.6, 11.06, 0.92], [8.39, 10.58, 7.68], [4.16, 11.68, 5.94], [8.15, 2.86, 3.01], [0.48, 12.23, 5.42], [7.9, 1.45, 11.79], [4.37, 11.89, 11.87], [12.2, 3.63, 5.73], [2.23, 1.99, 9.94], [6.6, 5.57, 5.07], [11.95, 7.76, 9.7], [5.08, 8.53, 6.44], [2.97, 1.27, 3.48], [2.37, 9.61, 8.43], [3.32, 2.7, 6.61], [5.54, 0.9, 8.89]], "Si": [[0.78, 6.05, 0.19], [6.66, 1.51, 5.96], [1.94, 9.17, 4.47], [5.97, 9.87, 9.78], [1.96, 3.34, 0.6], [0.89, 4.97, 9.72], [9.74, 5.95, 5.75], [6.73, 3.78, 10.16]]}}, "density": {"method": "The volume that VASP's r²SCAN+rVV10 gave after the learned potential's quench.", "known_error": "It was 4% from the measured density (root mean square) in 45 oxide glasses and dense films.", "g_per_cm3": 7.02}, "thermal_conductivity": {"method": "Calculated by the harmonic theory of Allen and Feldman, in r²SCAN+rVV10 without spin, by our plane-wave PAW DFT code. That relaxed the cell's atoms again at its volume, to 0.003 eV/Å, and found its force constants by perturbation theory, at 500 eV and Γ. They were interpolated to 4×4×4 wavevectors, with the long-ranged forces of the Born charges. A mode's diffusivity sums its couplings to the others by the heat flux, and we gave that sum's delta function a Gaussian's standard deviation of 0.79 meV, which is four spacings of the lower half of the modes. The modes have Bose–Einstein statistics, and the structure is frozen at every temperature. Anharmonicity, the long free paths of sound waves, any electrons' heat and a film's interfaces are left out.", "known_error": "It usually reads low, and it failed its check on films. For about 55 bulk oxide glasses at room temperature, it gave a median 0.8 of the measured value, and 0.65 to 1.1 for eight in ten. About a quarter of those were measured as diffusivities, which we multiplied by our own heat capacities. For 19 oxide and nitride films the median was 0.8 too, but that range was 0.5 to 1.6, and it predicted the changes between one laboratory's films no better than assuming none. In–Zn and In–Ga–Zn oxides read 0.45 to 0.75, and no oxide of Hf or Zr could be checked. Other temperatures are nearly unchecked, and the cold values can be much lower still, as Si₃N₄'s was at 100 K.", "at_300_k_w_per_m_k": 0.301, "along_x_y_and_z_at_300_k_w_per_m_k": [0.325, 0.292, 0.285], "by_temperature_w_per_m_k": {"100 K": 0.18, "150 K": 0.228, "200 K": 0.261, "250 K": 0.285, "300 K": 0.301, "400 K": 0.32, "500 K": 0.332, "600 K": 0.338}}, "dielectric_response": {"method": "Perturbation theory in r²SCAN+rVV10 by our DFT code, on a shifted 2×2×2 mesh, with the ions' part from the harmonic modes at Γ. One soft mode can dominate that part in a cell.", "known_error": "These weren't themselves checked against measurements. In 356 oxide cells both constants were a median 2% above those of a method in VASP, whose static constant erred by about 25% against measured oxides. That one was 1.6 to 1.8 times too high for five of nine films with much La or Zr, and only 0.4 to 0.6 of the four highest measured constants, those of Nb₂O₅, SrTa₂O₆, LaLuO₃ and a bismuth borate.", "electronic_dielectric_constant": 4.21, "static_dielectric_constant": 16.0, "mean_born_charges_e": {"Bi": 3.5, "O": -2.29, "Pb": 2.72, "Si": 3.38}}, "run_times": ["r²SCAN+rVV10 relaxation, perturbation theory with a field and Allen–Feldman sums in our DFT code (99 atoms): 788 s on 16 vCPUs (AMD EPYC)."]}